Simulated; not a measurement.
{"formula": "Sr4BiAsO", "space_group": "I4mm", "property": "Bader charges", "method": {"name": "r²SCAN+rVV10, with Bader's analysis of the density", "program": "our DFT code", "known_error": "In our tests on over 100 crystals, our DFT code's and VASP's mean charges of an element differed by 0.01 e in the median, and by about 0.3 e at most, in perchlorates, where our DFT code's match a calculation with all the electrons."}, "notes": ["A Bader charge is not an oxidation state: in a salt it's usually smaller, and in an alloy it also counts how the atoms share the space.", "Our own script averages the atoms' charges, and gives any maximum of the density on a bond between two like atoms of a non-metal or metalloid to those atoms.", "The values leave out spin–orbit coupling.", "The remaining notes are on the crystal's structure and ground state.", "Without spin–orbit coupling, the gap in r²SCAN+rVV10 of a compound of Pb, Bi or Po can be far wider than the real one, as it is in PbTe and Bi₂Te₃.", "With spin–orbit coupling a gap in r²SCAN+rVV10 is usually too narrow, so it needn't be nearer the real one than the gap without."], "structure": {"cell": {"a": 4.888, "c": 17.271}, "sites": [["Sr", "2a", 0, 0, 0], ["Sr", "2a", 0, 0, 0.3514], ["Sr", "4b", 0, 0.5, 0.1586], ["Bi", "2a", 0, 0, 0.8036], ["As", "2a", 0, 0, 0.5315], ["O", "2a", 0, 0, 0.143]], "relaxed_in": "r²SCAN+rVV10", "starting_structure": "a calculated one, made by putting other elements into a structure from the Materials Project or the Crystallography Open Database and relaxing it with the learned potential PET-OMat"}, "values": {"mean_charges_e": {"Sr": 1.41, "Bi": -2.04, "As": -2.07, "O": -1.54}, "mean_basin_volumes_Å3": {"Sr": 20.5, "Bi": 59.0, "As": 48.2, "O": 17.0}}, "ground_state": {"method": "r²SCAN+rVV10", "program": "our DFT code", "energy_above_hull_meV_per_atom": 0, "magnetic_order": "none"}, "run_times": {"this_property": ["Our DFT code, r²SCAN+rVV10 single point with Bader charges (7 atoms, 243 k-points): 17 s on 4 vCPUs (AMD EPYC)."]}}